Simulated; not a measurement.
{"formula": "Li2Ce2Ge3", "space_group": "Cmcm", "property": "a calculation that gave no result", "of": {"calculation": "small strains"}, "method": {"name": "small strains, for the crystal as relaxed in r²SCAN", "program": "The DFT code for the ground state"}, "notes": ["The remaining notes are on the crystal's structure and ground state.", "r²SCAN leaves the 4f electron of trivalent Ce at the Fermi level, which can make an insulator a metal. A partly filled 4f shell has several states in r²SCAN, and a calculation can end in one that is up to 0.1 eV per atom above the lowest.", "r²SCAN can give a metal moments that are too large, or that the real one lacks, and can choose the wrong order."], "caution": "The crystal's structure or ground state is in some doubt; see the notes after the results.", "structure": {"cell": {"a": 4.498, "b": 18.804, "c": 6.949}, "sites": [["Li", "8f", 0, 0.1903, 0.0614], ["Ce", "4c", 0, 0.3413, 0.25], ["Ce", "4c", 0, 0.5521, 0.25], ["Ge", "4c", 0, 0.7202, 0.25], ["Ge", "8f", 0, 0.0612, 0.5689]], "relaxed_in": "r²SCAN", "starting_structure": "a measured one from the Crystallography Open Database"}, "ground_state": {"method": "r²SCAN", "program": "dft", "energy_above_hull_meV_per_atom": 0, "magnetic_order": "antiferromagnetic", "kind_of_order_is_decided_in_this_method": false}, "notes_on_the_results": {"notes": ["A strained cell's electrons did not reach self-consistency.", "The remaining notes are on the crystal's structure and ground state.", "The magnetic order is undecided, since the states that were compared may fill their orbitals differently.", "In its magnetic order, a distortion shifts atoms by up to 0.02 Å, which is averaged out in the structure that is given."]}, "run_times": {"this_calculation": ["r²SCAN relaxation in a fixed cell for the elastic constants, with its SCF unconverged, 10 runs (28 atoms, 180 k-points, spin-polarised): 11 to 22 min each on 16 vCPUs (AMD EPYC), summing to 2.6 h."]}}